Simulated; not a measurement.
{"formula": "MnSO4", "space_group": "F-43m", "property": "magnetocrystalline anisotropy and orbital moments", "method": {"name": "r²SCAN with spin–orbit coupling, in the projected form, by second variation", "program": "dft", "known_error": "On insulators with first-row d³ or high-spin d⁵ ions in our tests, it missed the measured anisotropy by up to 0.35 meV per magnetic atom. On eight of those in the DFT code, second variation missed by up to 0.13 meV, which was half of that crystal's measured value, and gave the wrong sign for one with a tiny anisotropy. r²SCAN has no unique form for spins that can tilt. On 60 random magnets with small cells, in the DFT code but with older PAW data and coarser k-meshes, the spin–orbit part in its multicollinear form, which we trust less, differed from the projected form's by a median of 21%, and had the other sign for 6. In the projected form, second variation came within 10% of self-consistent runs for 56 of the 58 of those that had both."}, "notes": ["Spin–orbit coupling is added to the collinear state by second variation. In r²SCAN the spin moments within atomic spheres are Mn ±4.07 μB. This calculation leaves out the U, so its moments and gap differ from the ground state's. Without spin–orbit coupling, and on a rough k-mesh, the gap is about 4.5 eV.", "The anisotropy is for 0 K, and includes the dipolar energy.", "The remaining notes are on the crystal's structure and ground state.", "In our tests on oxides of divalent Mn or Ni, the gap in r²SCAN with a U was mostly too narrow, by up to 1.8 eV.", "r²SCAN+U can choose the wrong magnetic order, or give one to a crystal that really has none."], "caution": "Some of these results are doubtful; see the notes after them.", "values": {"anisotropy_constant_MJ_per_m3": -0.038, "anisotropy_energy_meV_per_magnetic_atom": -0.031, "easy_plane_at_right_angles_to": "c", "direction_is_clear_of_the_known_error": false}, "structure": {"cell": {"a": 8.04}, "sites": [["Mn", "4a", 0, 0, 0], ["S", "4c", 0.25, 0.25, 0.25], ["O", "16e", 0.1445, 0.1445, 0.1445]], "relaxed_in": "r²SCAN+U (U = 1.7 eV on Mn)", "starting_structure": "a calculated one from the Open Quantum Materials Database"}, "ground_state": {"method": "r²SCAN+U", "program": "dft", "energy_above_hull_meV_per_atom": 104, "magnetic_order": "antiferromagnetic"}, "notes_on_the_results": {"notes": ["In the calculated order, spins are opposed in 2/3 of the Mn–Mn pairs at 5.69 Å and in none at 8.04 Å. The real crystal's pattern can be another.", "The spins come out lying in the plane at right angles to c. Along c they cost 0.0308 meV per magnetic atom more, so K = −0.0380 MJ/m³. K is less than semilocal functionals usually miss by in an insulator, so which direction is easier isn't settled. The order has less symmetry than the crystal, and this is for the domain whose spins are reversed by the shortest step along [011] and kept by that along [110].", "In meV per magnetic atom, the energy along a less that along c is made of +0.0013 from spin–orbit coupling in second variation and −0.0321 from the dipolar fields between the atoms (without a sample's shape). Half the change in each element's spin–orbit energy is Mn +0.0012, S +0.0001, O +0.0000. That splits what two elements cause together equally between them, and would add up to the first part if second order were exact.", "Orbital moments projected on orthogonalised (Löwdin) atomic orbitals are all under 0.002 μB.", "The dipolar part is summed over the spin density of the run without spin–orbit coupling. It leaves out each atom's field on itself, taking an atom to be all the points that lie nearest to it. With touching spheres as the atoms, it would be −0.0319 meV per magnetic atom, in place of −0.0321.", "In its projected form, r²SCAN sees the spin density only along the direction that is being tested, so a tilt of the spins away from that direction has no exchange field.", "The finest k-mesh has 256 points, with a smearing of 0.05 eV. The directions are compared by their free energies at that smearing. The PAW data and the cutoff, of 594 eV, are the defaults of the DFT code.", "The remaining notes are on the crystal's structure and ground state.", "The crystal lies 104 meV per atom above another structure of this formula, a measured one (COD 1538523) in space group Cmcm."]}, "run_times": {"this_property": ["r²SCAN single point (12 atoms, 32 k-points, spin-polarised): 10 s on 4 vCPUs (Intel Xeon).", "NumPy and SciPy, dipolar sum over the spin density: 6 s on 4 vCPUs (Intel Xeon).", "r²SCAN single point with force-theorem magnetic anisotropy, continued from the converged state, 2 runs (12 atoms, 32 k-points, spin-polarised): 38 s and 81 s (256-point k-mesh for the non-self-consistent bands) on 4 vCPUs (Intel Xeon).", "Together these used 9.0 vCPU-minutes."]}}